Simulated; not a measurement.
{"formula": "Mg6PtSn2", "space_group": "Immm", "property": "Bader charges", "method": {"name": "r²SCAN, with Bader's analysis of the density", "program": "our DFT code", "known_error": "In our tests on over 100 crystals, our DFT code's and VASP's mean charges of an element differed by 0.01 e in the median, and by about 0.3 e at most, in perchlorates, where our DFT code's match a calculation with all the electrons."}, "notes": ["A Bader charge is not an oxidation state: in a salt it's usually smaller, and in an alloy it also counts how the atoms share the space.", "Our own script averages the atoms' charges, and gives any maximum of the density on a bond between two like atoms of a non-metal or metalloid to those atoms.", "Electrons between the atoms, as in an electride, count as an atom's unless the density has a maximum there.", "The values leave out spin–orbit coupling."], "values": {"mean_charges_e": {"Mg": 1.49, "Pt": -3.59, "Sn": -2.68}, "mean_basin_volumes_Å3": {"Mg": 8.0, "Pt": 53.8, "Sn": 57.1}}, "structure": {"cell": {"a": 4.678, "b": 6.686, "c": 13.815}, "sites": [["Mg", "4g", 0, 0.219, 0], ["Mg", "8l", 0, 0.2592, 0.346], ["Pt", "2b", 0, 0.5, 0.5], ["Sn", "4j", 0.5, 0, 0.333]], "relaxed_in": "r²SCAN", "starting_structure": "a calculated one from the Alexandria database"}, "ground_state": {"method": "r²SCAN", "program": "our DFT code", "energy_above_hull_meV_per_atom": 72, "magnetic_order": "none"}, "run_times": {"this_property": ["Our DFT code, r²SCAN single point with Bader charges (9 atoms, 432 k-points): 29 s on 4 vCPUs (AMD EPYC)."]}}